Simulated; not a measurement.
{"material": "CaGe on GaN(10-10)", "family": "contacts to nitride semiconductors", "design": {"semiconductor": "GaN", "face": "(10-10)", "contact": "CaGe"}, "name": "CaGe on GaN(10-10)", "semiconductor": "GaN", "semiconductor_face": "(10-10)", "contact": "CaGe", "contact_structure": "CrB type", "contact_space_group": "Cmcm", "spin": "none, so any magnetic order is left out", "terminating_element": null, "segregated_element": null, "method": "Periodic cells of alternating semiconductor and contact, each with two interfaces and its own orientation of the contact, which takes the strain. The learned potential PET-MAD chose each cell's endings and arrangement. Our DFT code then relaxed all but the semiconductor's middle in r²SCAN (PAW, 480 eV). A barrier joins r²SCAN's Fermi level to the bulk's HSE06 band edges through the electrostatic potential in that middle, with spin–orbit coupling in the valence edge. It and the interface energy are means of the cell's two interfaces. The interface energy is against the bulk semiconductor and the strained contact, whose strain energy is the learned potential's, at the chemical potentials given, which are in the middle of any range that is left free, and against the pure element for any added atoms. That with no reservoir has each cell at the potentials that favour it least, of those that the two crystals allow. A relaxation has settled once its forces are under 0.12 eV/Å and the next step promises under 0.03 eV, or once they are under 0.35 eV/Å and two steps have gained under 0.03 eV.", "check_against_measurements": {"summary": "This method failed its comparison with measurements on such contacts. Against published electron barriers of 13 contacts on GaN and AlN, it was 1.16 eV off (root mean square), though studies of n-type and p-type layers differ by more than that among themselves. Within one study, the difference between two contacts was 1.00 eV off, which is worse than the 0.42 eV of predicting none. AlGaN₂, BN, most compounds and interface energies are unchecked. That comparison came before the search was made to favour stoichiometric faces, and a rerun of most of its cases was still worse than predicting none. The calculated gaps of GaN and AlN are 3.15 and 5.61 eV, against a measured 3.43 (Liu et al., MRS Proceedings) and 6.02 (Physical Review B 82, 075208, 2010). So these values are this method's, and aren't known to be a real contact's.", "properties": {}}, "notes": ["with one cell, the barrier is that of the arrangement found, and another search could give a different one", "every interface is clean and at 0 K; the search lets the outer 3 to 4 Å of each crystal mix, which for a reactive metal can take up most or all of the contact, as that may be only 11 Å thick", "the search is short and can miss the lowest arrangement, and the barriers have no image lowering or band bending", "the k-mesh is shifted to leave out the zone's centre, so states at a band's very edge aren't sampled; a negative barrier means that the Fermi level lies in the band, and its size is rough", "VASP supplied the band edges' small steps from the k-mesh to the true extrema, and the spin–orbit shift", "in choosing the cells, any more or less N than a stoichiometric face has was priced at whichever end of the semiconductor's range of chemical potentials favours it least"], "electron_barrier_eV": 0.63, "hole_barrier_eV": 2.53, "hse06_band_gap_eV": 3.15, "interface_energy_J_per_m2": 0.71, "interface_energy_with_no_reservoir_J_per_m2": 0.9, "values_are": "means over the cells", "cells_without_a_result": 0, "barrier_standard_error_eV": 0.27, "barrier_standard_error_is": "from the 0.27 eV by which such a contact's cells usually scatter", "chemical_potentials_against_the_elements_eV": {"Ga": -0.65, "N": -0.65, "Ca": -0.76, "Ge": -0.76}, "cells": [{"contact_face": "(001)", "contact_strains_percent": [-3.7, -6.7], "area_angstrom2": 66.2, "formula": "Ca26Ga64Ge24N64", "electron_barrier_eV": 0.63, "hole_barrier_eV": 2.53, "interface_energy_J_per_m2": 0.71, "k_mesh": [4, 4, 1], "largest_force_eV_per_angstrom": 0.08, "relaxation_settled": true, "thickest_mixed_layer_angstrom": 0.0, "contact_atoms": 50, "contact_atoms_over_3.6_angstrom_from_the_semiconductors": 36, "structure_from_the_learned_potential": {"lattice_angstrom": [[6.377, 5.194, 0.0], [-6.377, 5.194, 0.0], [-3.212, -1.03, 39.526]], "species": ["Ca", "Ge", "Ge", "Ge", "Ca", "Ca", "Ge", "Ge", "Ge", "Ca", "Ca", "Ca", "Ca", "N", "N", "Ga", "Ga", "Ga", "Ga", "N", "N", "N", "N", "N", "Ga", "N", "Ga", "Ga", "Ga", "Ga", "Ga", "Ga", "N", "N", "N", "Ga", "N", "N", "N", "N", "N", "Ga", "Ga", "Ga", "Ga", "Ga", "N", "Ga", "N", "Ga", "N", "Ga", "N", "Ga", "N", "Ga", "N", "Ga", "N", "Ga", "N", "Ga", "N", "Ga", "N", "Ga", "N", "Ga", "N", "Ga", "N", "Ga", "N", "Ga", "N", "Ga", "N", "Ga", "N", "Ga", "N", "Ga", "N", "Ga", "N", "Ga", "N", "Ga", "N", "Ga", "N", "Ga", "N", "Ga", "N", "Ga", "N", "Ga", "N", "Ga", "N", "Ga", "N", "Ga", "N", "Ga", "N", "Ga", "N", "Ga", "Ga", "Ga", "Ga", "N", "N", "N", "N", "N", "N", "N", "N", "Ga", "Ga", "Ga", "Ga", "Ga", "Ga", "Ga", "Ga", "N", "N", "N", "N", "N", "N", "Ga", "Ga", "N", "Ga", "N", "Ga", "Ca", "Ca", "Ca", "Ca", "Ge", "Ge", "Ge", "Ca", "Ca", "Ge", "Ge", "Ge", "Ca", "Ge", "Ge", "Ge", "Ca", "Ca", "Ca", "Ge", "Ge", "Ge", "Ca", "Ca", "Ca", "Ge", "Ge", "Ge", "Ca", "Ca", "Ca", "Ge", "Ge", "Ge", "Ca", "Ca", "Ca"], "cartesian_positions_angstrom": [[0.001, 1.083, -14.784], [4.366, 4.012, -14.549], [-4.37, 4.012, -14.548], [-0.002, 4.029, -14.533], [2.101, 6.156, -14.477], [-2.103, 6.153, -14.475], [4.417, 5.771, -12.694], [-4.413, 5.77, -12.691], [0.002, 5.618, -12.393], [-0.001, 8.626, -12.132], [3.078, 3.22, -11.99], [-3.085, 3.211, -11.987], [-0.0, 2.675, -11.858], [-1.6, 8.409, -10.188], [1.597, 8.409, -10.186], [4.738, 5.178, -10.155], [-4.738, 5.178, -10.155], [-1.519, 5.161, -10.138], [1.519, 5.161, -10.131], [-1.597, 3.189, -10.115], [1.594, 3.189, -10.115], [-0.001, 0.632, -9.27], [3.145, 5.814, -9.242], [-3.145, 5.813, -9.243], [-0.001, 7.792, -9.21], [-0.002, 5.837, -9.153], [-3.162, 7.771, -9.16], [3.161, 7.773, -9.159], [-0.001, 2.592, -9.089], [-0.0, 10.372, -7.373], [3.176, 5.18, -7.361], [-3.176, 5.18, -7.361], [-0.001, 8.425, -7.374], [3.193, 3.226, -7.349], [-3.194, 3.226, -7.348], [-0.0, 5.196, -7.312], [-0.0, 3.237, -7.304], [4.78, 5.824, -6.465], [-4.781, 5.824, -6.465], [1.6, 5.832, -6.432], [-1.601, 5.832, -6.432], [-1.587, 7.789, -6.429], [1.586, 7.789, -6.429], [1.606, 2.585, -6.414], [-1.606, 2.585, -6.414], [1.597, 5.194, -4.584], [1.596, 3.238, -4.596], [-1.596, 5.194, -4.584], [-1.597, 3.238, -4.596], [4.783, 5.194, -4.597], [-1.593, 8.434, -4.604], [-4.782, 5.194, -4.597], [1.592, 8.434, -4.604], [0.0, 2.599, -3.682], [0.0, 0.642, -3.682], [-3.188, 2.599, -3.682], [3.188, 5.836, -3.682], [3.188, 2.599, -3.682], [-3.188, 5.836, -3.682], [0.0, 7.792, -3.682], [0.0, 5.836, -3.682], [3.188, 5.196, -1.841], [3.188, 3.239, -1.841], [0.0, 5.196, -1.841], [0.0, 3.239, -1.841], [0.0, 0.002, -1.841], [0.0, 8.433, -1.841], [-3.188, 5.196, -1.841], [-3.188, 3.239, -1.841], [1.594, 2.599, -0.92], [-4.783, 5.836, -0.92], [-1.594, 2.599, -0.92], [4.783, 5.836, -0.92], [-1.594, 7.792, -0.92], [-1.594, 5.836, -0.92], [1.594, 7.792, -0.92], [1.594, 5.836, -0.92], [4.783, 5.196, 0.92], [-1.594, 8.433, 0.92], [1.594, 5.196, 0.92], [1.594, 3.239, 0.92], [-4.783, 5.196, 0.92], [1.594, 8.433, 0.92], [-1.594, 5.196, 0.92], [-1.594, 3.239, 0.92], [3.188, 2.599, 1.841], [-3.188, 5.836, 1.841], [0.0, 2.599, 1.841], [0.0, 0.642, 1.841], [0.0, 7.792, 1.841], [0.0, 5.836, 1.841], [-3.188, 2.599, 1.841], [3.188, 5.836, 1.841], [0.0, 0.002, 3.682], [0.0, 8.433, 3.682], [3.188, 5.196, 3.682], [3.188, 3.239, 3.682], [-3.188, 5.196, 3.682], [-3.188, 3.239, 3.682], [0.0, 5.196, 3.682], [0.0, 3.239, 3.682], [-1.593, 7.796, 4.597], [-1.594, 5.842, 4.595], [1.594, 2.602, 4.597], [-4.784, 5.842, 4.596], [1.594, 7.792, 4.587], [1.596, 5.836, 4.602], [-1.593, 2.598, 4.586], [4.781, 5.836, 4.602], [-1.594, 5.198, 6.414], [-4.782, 5.198, 6.414], [4.779, 5.189, 6.424], [1.6, 5.19, 6.424], [-1.594, 3.242, 6.436], [1.596, 8.436, 6.437], [1.59, 3.236, 6.465], [-1.589, 8.43, 6.465], [-3.188, 5.839, 7.333], [0.004, 5.841, 7.334], [-0.004, 0.646, 7.336], [3.189, 5.826, 7.359], [3.191, 7.781, 7.333], [0.019, 7.796, 7.361], [-0.017, 2.602, 7.361], [-3.188, 7.793, 7.372], [-3.187, 5.163, 9.125], [-0.0, 5.207, 9.133], [0.002, 10.404, 9.137], [3.19, 5.211, 9.185], [-3.186, 3.205, 9.18], [-0.047, 3.238, 9.25], [0.047, 8.433, 9.251], [3.19, 3.245, 9.262], [-1.601, 5.821, 10.117], [-4.773, 5.822, 10.117], [-1.553, 7.796, 10.14], [1.556, 2.603, 10.14], [1.575, 5.775, 10.203], [1.646, 7.736, 10.186], [4.803, 5.773, 10.208], [-1.645, 2.539, 10.194], [-3.186, 5.781, 11.907], [-0.138, 5.187, 11.949], [-6.221, 5.159, 11.96], [3.187, 5.014, 12.093], [-3.216, 2.874, 12.459], [1.22, 2.692, 12.722], [-1.244, 7.886, 12.73], [-1.103, 2.299, 14.482], [1.064, 7.483, 14.507], [1.154, 4.455, 14.557], [5.193, 4.461, 14.559], [-3.218, 4.428, 14.578], [-3.206, 7.385, 14.811], [-1.06, 8.117, 16.689], [-3.208, 2.912, 16.646], [1.019, 2.923, 16.686], [-1.048, 5.119, 16.617], [3.171, 5.14, 16.689], [-5.37, 5.122, 16.622], [5.304, 4.502, 18.748], [-3.21, 4.504, 18.703], [1.03, 4.502, 18.745], [-1.101, 2.292, 18.746], [-3.21, 7.484, 18.744], [1.061, 7.486, 18.746], [-1.073, 8.118, 20.805], [-3.21, 2.922, 20.851], [1.03, 2.925, 20.804], [-1.102, 5.135, 20.808], [3.167, 5.138, 20.806], [-5.317, 5.135, 20.809], [5.313, 4.507, 22.861], [-3.21, 4.513, 22.912], [1.019, 4.508, 22.861], [-1.052, 2.31, 22.938], [-3.211, 7.482, 22.857], [1.008, 7.504, 22.938]]}, "structure_relaxed_in_r2scan": {"lattice_angstrom": [[6.377, 5.194, 0.0], [-6.377, 5.194, 0.0], [-3.206, -1.081, 39.386]], "species": ["Ca", "Ge", "Ge", "Ge", "Ca", "Ca", "Ge", "Ge", "Ge", "Ca", "Ca", "Ca", "Ca", "N", "N", "Ga", "Ga", "Ga", "Ga", "N", "N", "N", "N", "N", "Ga", "N", "Ga", "Ga", "Ga", "Ga", "Ga", "Ga", "N", "N", "N", "Ga", "N", "N", "N", "N", "N", "Ga", "Ga", "Ga", "Ga", "Ga", "N", "Ga", "N", "Ga", "N", "Ga", "N", "Ga", "N", "Ga", "N", "Ga", "N", "Ga", "N", "Ga", "N", "Ga", "N", "Ga", "N", "Ga", "N", "Ga", "N", "Ga", "N", "Ga", "N", "Ga", "N", "Ga", "N", "Ga", "N", "Ga", "N", "Ga", "N", "Ga", "N", "Ga", "N", "Ga", "N", "Ga", "N", "Ga", "N", "Ga", "N", "Ga", "N", "Ga", "N", "Ga", "N", "Ga", "N", "Ga", "N", "Ga", "N", "Ga", "Ga", "Ga", "Ga", "N", "N", "N", "N", "N", "N", "N", "N", "Ga", "Ga", "Ga", "Ga", "Ga", "Ga", "Ga", "Ga", "N", "N", "N", "N", "N", "N", "Ga", "Ga", "N", "Ga", "N", "Ga", "Ca", "Ca", "Ca", "Ca", "Ge", "Ge", "Ge", "Ca", "Ca", "Ge", "Ge", "Ge", "Ca", "Ge", "Ge", "Ge", "Ca", "Ca", "Ca", "Ge", "Ge", "Ge", "Ca", "Ca", "Ca", "Ge", "Ge", "Ge", "Ca", "Ca", "Ca", "Ge", "Ge", "Ge", "Ca", "Ca", "Ca"], "cartesian_positions_angstrom": [[0.002, 1.072, -14.725], [4.351, 4.029, -14.527], [-4.348, 4.029, -14.526], [0.003, 4.025, -14.434], [2.091, 6.175, -14.45], [-2.087, 6.174, -14.448], [4.352, 5.795, -12.655], [-4.348, 5.795, -12.654], [0.003, 5.613, -12.338], [-0.0, 8.641, -12.141], [3.039, 3.248, -12.0], [-3.042, 3.245, -11.998], [-0.0, 2.586, -11.817], [-1.599, 8.423, -10.182], [1.599, 8.423, -10.182], [4.727, 5.197, -10.182], [-4.727, 5.197, -10.182], [-1.502, 5.181, -10.167], [1.502, 5.181, -10.166], [-1.594, 3.205, -10.088], [1.593, 3.205, -10.088], [-0.0, 0.657, -9.269], [3.134, 5.827, -9.233], [-3.134, 5.827, -9.232], [-0.0, 7.802, -9.219], [-0.0, 5.853, -9.127], [-3.159, 7.782, -9.171], [3.159, 7.782, -9.17], [-0.0, 2.618, -9.078], [-0.0, 10.384, -7.4], [3.173, 5.19, -7.381], [-3.173, 5.19, -7.381], [-0.0, 8.438, -7.364], [3.194, 3.237, -7.338], [-3.194, 3.237, -7.338], [-0.0, 5.209, -7.317], [-0.0, 3.251, -7.28], [4.781, 5.831, -6.465], [-4.781, 5.832, -6.465], [1.603, 5.841, -6.424], [-1.603, 5.841, -6.423], [-1.587, 7.797, -6.436], [1.586, 7.797, -6.436], [1.609, 2.592, -6.419], [-1.609, 2.592, -6.419], [1.598, 5.195, -4.595], [1.597, 3.238, -4.587], [-1.598, 5.195, -4.595], [-1.597, 3.238, -4.587], [4.783, 5.196, -4.612], [-1.592, 8.435, -4.596], [-4.783, 5.196, -4.612], [1.592, 8.435, -4.595], [0.0, 2.599, -3.682], [0.0, 0.642, -3.682], [-3.188, 2.599, -3.682], [3.188, 5.836, -3.682], [3.188, 2.599, -3.682], [-3.188, 5.836, -3.682], [0.0, 7.792, -3.682], [0.0, 5.836, -3.682], [3.188, 5.196, -1.841], [3.188, 3.239, -1.841], [0.0, 5.196, -1.841], [0.0, 3.239, -1.841], [0.0, 0.002, -1.841], [0.0, 8.433, -1.841], [-3.188, 5.196, -1.841], [-3.188, 3.239, -1.841], [1.594, 2.599, -0.92], [-4.783, 5.836, -0.92], [-1.594, 2.599, -0.92], [4.783, 5.836, -0.92], [-1.594, 7.792, -0.92], [-1.594, 5.836, -0.92], [1.594, 7.792, -0.92], [1.594, 5.836, -0.92], [4.783, 5.196, 0.92], [-1.594, 8.433, 0.92], [1.594, 5.196, 0.92], [1.594, 3.239, 0.92], [-4.783, 5.196, 0.92], [1.594, 8.433, 0.92], [-1.594, 5.196, 0.92], [-1.594, 3.239, 0.92], [3.188, 2.599, 1.841], [-3.188, 5.836, 1.841], [0.0, 2.599, 1.841], [0.0, 0.642, 1.841], [0.0, 7.792, 1.841], [0.0, 5.836, 1.841], [-3.188, 2.599, 1.841], [3.188, 5.836, 1.841], [0.0, 0.002, 3.682], [0.0, 8.433, 3.682], [3.188, 5.196, 3.682], [3.188, 3.239, 3.682], [-3.188, 5.196, 3.682], [-3.188, 3.239, 3.682], [0.0, 5.196, 3.682], [0.0, 3.239, 3.682], [-1.594, 7.798, 4.614], [-1.593, 5.843, 4.589], [1.594, 2.604, 4.614], [-4.784, 5.843, 4.589], [1.592, 7.793, 4.599], [1.596, 5.836, 4.594], [-1.592, 2.599, 4.599], [4.781, 5.836, 4.594], [-1.595, 5.207, 6.422], [-4.784, 5.207, 6.423], [4.776, 5.196, 6.432], [1.599, 5.196, 6.432], [-1.593, 3.251, 6.43], [1.591, 8.445, 6.43], [1.59, 3.242, 6.468], [-1.592, 8.436, 6.468], [-3.189, 5.849, 7.323], [0.006, 5.855, 7.325], [-0.008, 0.661, 7.326], [3.188, 5.838, 7.346], [3.188, 7.792, 7.341], [0.019, 7.81, 7.387], [-0.022, 2.616, 7.387], [-3.19, 7.801, 7.405], [-3.19, 5.164, 9.133], [-0.001, 5.228, 9.144], [-0.004, 10.424, 9.146], [3.187, 5.229, 9.193], [-3.19, 3.212, 9.156], [-0.06, 3.258, 9.25], [0.054, 8.453, 9.251], [3.186, 3.263, 9.266], [-1.606, 5.837, 10.094], [-4.775, 5.837, 10.094], [-1.545, 7.815, 10.171], [1.539, 2.621, 10.17], [1.574, 5.783, 10.2], [1.656, 7.746, 10.223], [4.798, 5.783, 10.202], [-1.661, 2.552, 10.227], [-3.191, 5.866, 11.889], [-0.205, 5.117, 11.958], [-6.171, 5.105, 11.963], [3.185, 5.0, 12.096], [-3.202, 2.909, 12.392], [1.162, 2.653, 12.703], [-1.18, 7.848, 12.707], [-1.116, 2.266, 14.465], [1.091, 7.456, 14.474], [1.138, 4.438, 14.543], [5.215, 4.441, 14.543], [-3.205, 4.437, 14.51], [-3.2, 7.398, 14.772], [-1.049, 8.14, 16.638], [-3.202, 2.924, 16.599], [1.021, 2.946, 16.637], [-1.066, 5.12, 16.559], [3.175, 5.13, 16.65], [-5.339, 5.121, 16.56], [5.314, 4.496, 18.681], [-3.203, 4.501, 18.625], [1.033, 4.496, 18.679], [-1.1, 2.277, 18.699], [-3.203, 7.469, 18.694], [1.071, 7.471, 18.699], [-1.064, 8.081, 20.743], [-3.204, 2.881, 20.801], [1.033, 2.887, 20.743], [-1.102, 5.104, 20.729], [3.173, 5.109, 20.724], [-5.306, 5.104, 20.729], [5.322, 4.439, 22.78], [-3.204, 4.452, 22.835], [1.023, 4.439, 22.78], [-1.07, 2.263, 22.865], [-3.204, 7.444, 22.765], [1.039, 7.457, 22.866]]}}], "notes_on_the_results": {"notes": ["the search could add or remove atoms at the chemical potentials given, as if from a reservoir, and the interface energy includes what that gained; had the two crystals been their only source, with pure elements left over, the same cells would give 0.90 J/m², or less if those elements reacted in turn"]}, "run_times": ["structure search with the learned potential PET-MAD (178 atoms): 820 s on 16 vCPUs (AMD EPYC).", "r²SCAN relaxation in our DFT code (178 atoms): 244 s on 16 vCPUs (AMD EPYC).", "r²SCAN single point in our DFT code (178 atoms): 1,050 s on 16 vCPUs (AMD EPYC)."]}